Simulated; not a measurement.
{"step": "SiCl3* → SiCl2* + Cl*", "face": "Rh(211)", "about": "Part of a network of reactions for the thermal atomic layer deposition of Rh on itself. The slab was cut from the crystal at rev-vdW-DF2's lattice (a = 3.811 Å), and is 8.4 Å thick, with its lowest 50% of atoms held. It has (111) terraces three atoms wide, between (100) steps. In rev-vdW-DF2's tests of this slab with Cl, CO and an adatom, a finer k-mesh than the energies' moved an energy of adsorption by up to 0.02 eV (1.3%), a wider cell (where the site was the same) by 0.006 eV (0.4%), and more held layers by 0.03 eV (1.7%), where the percentages are of those energies' mean size. The clean slab has no moment in rev-vdW-DF2, but r²SCAN+rVV10 has a magnetic state that is 2 meV an atom lower, which isn't used.", "method": "Plane-wave PAW DFT in our DFT code. rev-vdW-DF2 made the structures and vibrations, from starts that learned potentials proposed, and r²SCAN+rVV10, optB88-vdW and RPBE are single points on those structures. optB88-vdW is close kin to rev-vdW-DF2, so their agreement shows little, and RPBE has no dispersion, so it binds large fragments too weakly. A star marks what is adsorbed. Each fragment is alone in its cell on a clean face, where a film that grows is crowded and rough. Energies are electronic, with no zero-point energy unless they say so. The slab is Rh72, with its lowest 36 atoms held, in a cell of 1.07 nm² by 25 Å, with a dipole correction. Its k-mesh is 2×2 shifted for structures and 3×3 for energies, which are extrapolated from a Gaussian smearing of 0.2 eV. Each energy had a search for lower electronic states. rev-vdW-DF2's also tested for a magnet, and the other methods have spin only where it found one. Wavenumbers are with the slab held still, so by the reduced mass the stretch of a bond to one of its atoms is too low, by up to about half where that atom is much the lighter. Reactants and products are each at their lowest found, and apart, from runs that aren't among those timed here. Atoms count as bonded within 1.22 times the sum of their covalent radii plus 0.1 Å, and hollows of different stacking aren't told apart.", "search": "The learned potential PET-MAD began 18 scans and 40 guesses with the bonds half made, and refined the lowest, which it also tried at 24 other places. Another learned potential climbed from 32 copies of the lowest tops. DFT tried 2 of the lowest paths, and a lower one may exist. Moves between sites and conformers are taken to be faster than the step. One calculator jumped between all these structures, which is the likely cause of any warning on its trajectory's energy.", "known_errors": ["Against 15 barriers of small molecules on Ru, Rh, Ir and NiAl, derived from measurements (three are those of functionals that match molecular beams, one of them RPBE), the mean absolute error was 0.41 eV (46% of the mean size) in rev-vdW-DF2, 0.50 (55%) in r²SCAN+rVV10, 0.35 (39%) in optB88-vdW and 0.16 (18%) in RPBE. On average rev-vdW-DF2 put the 7 from the gas 0.56 eV (77%) too low, the 5 splittings on the surface 0.29 eV (31%) too low and the 3 recombinations 0.28 eV (22%) too high. In rev-vdW-DF2, 29 differences between them of over 0.2 eV (0.87 on average) were 58% off, and 86% had the right sign. So rev-vdW-DF2 missed our pass mark (0.2 eV and 25%, with differences under 50% off and 85% right in sign). RPBE met it. Trends between faces are barely tested. No measured case had a halogen, a precursor or a large ligand, or was on Mo or a silicide.", "A random 162 steps were searched again on PET-MAD alone, about three times as hard and from another seed. In rev-vdW-DF2 its top was over 0.1 eV lower (about 14% of a typical barrier) in 24, and that much higher in 11. Only 10 of the lower ones were converged saddles that lead to the products, and those were at most 0.5 eV lower.", "As a test of the program alone, VASP made r²SCAN+rVV10 single points on the same structures for 1099 steps of smaller fragments without spin. Its barriers differed from our DFT code's by a mean 0.004 eV (0.6% of their mean size), and by at most 0.03."], "outcome": "In DFT a rough band between a minimum of the reactants and one of the products showed no saddle above both, so the top is the highest minimum on it.", "top_above_the_reactants_eV": {"rev-vdW-DF2": 0.09, "r²SCAN+rVV10": 0.15, "optB88-vdW": 0.07, "RPBE": -0.31, "range": "0.46 eV, 297% of their mean size (0.08 eV without RPBE)"}, "reaction_energy_eV": {"rev-vdW-DF2": -1.11, "r²SCAN+rVV10": -1.14, "optB88-vdW": -1.04, "RPBE": -1.24, "range": "0.20 eV, 18% of their mean size (0.10 eV without RPBE)", "signs": "agree"}, "rates": {"about": "By transition-state theory, at kT/h over the highest in free energy of the top and the two sides, with no tunnelling, diffusion or count of equivalent paths. Where two fragments meet, a constant is per site, and is to be multiplied by both coverages. The adsorbate's atoms vibrate harmonically on a rigid slab, with imaginary modes and those under 50 cm⁻¹ raised to that, which understates the entropy of what is loosely bound.", "°C": [200, 300, 400], "forward": {"rev-vdW-DF2_zero_point_change_to_the_top_eV": 0.0, "rev-vdW-DF2_prefactor_over_the_top_at_300_°C_per_s": "1.4e+13", "log10_rate_constant_per_s": {"rev-vdW-DF2": [12.1, 12.3, 12.5], "r²SCAN+rVV10": [11.5, 11.8, 12.1], "optB88-vdW": [12.2, 12.5, 12.6], "RPBE": [13.0, 13.1, 13.1], "range": [1.5, 1.3, 1.0], "range_without_RPBE": [0.7, 0.7, 0.5]}}, "backward": {"rev-vdW-DF2_zero_point_change_to_the_top_eV": 0.02, "rev-vdW-DF2_prefactor_over_the_top_at_300_°C_per_s": "1.3e+13", "log10_rate_constant_per_s": {"rev-vdW-DF2": [0.1, 2.4, 4.1], "r²SCAN+rVV10": [-0.8, 1.7, 3.4], "optB88-vdW": [1.0, 3.2, 4.7], "RPBE": [-0.3, 2.1, 3.8], "range": [1.8, 1.5, 1.3], "range_without_RPBE": [1.8, 1.5, 1.3]}}}, "in_rev-vdW-DF2": {"apart": {"SiCl3*": "Cl to 1 Rh (×3); Si to 2 Rh", "Cl*": "Cl to 2 Rh", "SiCl2*": "Cl to 1 Rh (×2); Si to 5 Rh"}, "along_the_path": {"before": {"eV_against_the_top_on_the_structures_mesh": 0.0, "parting_Cl1–Si2_Å": 2.26, "bonded": "Cl to 1 Rh (×2); Si to 3 Rh"}, "top": {"eV_against_the_top_on_the_structures_mesh": 0.0, "parting_Cl1–Si2_Å": 2.26, "bonded": "Cl to 1 Rh (×2); Si to 3 Rh"}, "after": {"eV_against_the_top_on_the_structures_mesh": -0.64, "parting_Cl1–Si2_Å": 3.43, "bonded": "Cl to 2 Rh; Si to 3 Rh; Cl to 1 Rh"}}, "at_the_top": {"bonds_to_the_slab_Å": {"Cl1–Rh(s)": [2.43], "Si2–Rh(s)": [2.37, 2.44, 2.44], "Cl3–Rh(s)": [2.43]}, "own_bonds_Å": {"Cl1–Si2": 2.26, "Si2–Cl3": 2.26, "Si2–Cl4": 2.07}, "bader_charge_e": 0.05, "bader_charges_e": {"Cl1": -0.57, "Si2": 1.89, "Cl3": -0.57, "Cl4": -0.71}, "work_function_eV": {"clean": 5.15, "with_it": 5.38}, "d_band_centre_of_the_bonded_atoms_when_clean_eV": -1.68, "largest_move_of_a_slab_atom_Å": 0.12, "wavenumbers_cm-1": "17 39 42 88 141 153 175 186 243 331 333 520", "structure_Å": "Cl1 0.00 0.00 2.49; Si2 -2.04 0.16 1.54; Cl3 -2.52 2.16 2.49; Cl4 -3.11 -1.09 2.80; Rh(s) -0.09 0.29 0.08; Rh(s) -2.61 -0.54 -0.65; Rh(s) -2.29 2.10 0.07"}}, "notes": ["Another path has a saddle in rev-vdW-DF2, at +0.29 eV from this top.", "In RPBE the top lies below the reactants or the products, so the barrier is only the rise to the higher of those."], "run_times": ["a search for a fragment's poses with the learned potential PET-MAD (76 atoms): 616 s on 16 vCPUs (Intel Xeon).", "a search for a step's saddles with the learned potential PET-MAD (76 atoms): 3,655 s on 16 vCPUs (Intel Xeon).", "rev-vdW-DF2 search for a saddle and its ends in our DFT code, with the learned potential PET-MAD choosing the steps, 2 runs (76 atoms): 226 to 1,685 s each on 16 vCPUs (AMD EPYC).", "rev-vdW-DF2 relaxation of a slab in our DFT code (72 atoms): 34 s on 16 vCPUs (AMD EPYC).", "rev-vdW-DF2 single point on a slab in our DFT code, with a search for lower electronic states, 3 runs (72 to 76 atoms): 25 to 606 s each on 16 vCPUs (AMD EPYC, Intel Xeon).", "r²SCAN+rVV10 single point on a slab in our DFT code, with a search for lower electronic states, 2 runs (72 to 76 atoms): 122 to 246 s each on 16 vCPUs (AMD EPYC, Intel Xeon).", "optB88-vdW single point on a slab in our DFT code, with a search for lower electronic states, 2 runs (72 to 76 atoms): 38 to 76 s each on 16 vCPUs (AMD EPYC, Intel Xeon).", "RPBE single point on a slab in our DFT code, with a search for lower electronic states, 2 runs (72 to 76 atoms): 29 to 50 s each on 16 vCPUs (AMD EPYC).", "searches for saddles and their ends with a learned potential, and not DFT (76 atoms): 20 s on one shared H100.", "rev-vdW-DF2 force constants of an adsorbate by finite differences in our DFT code (76 atoms): 510 s on 16 vCPUs (Intel Xeon)."]}